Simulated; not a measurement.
{"formula": "KTlAgF6", "space_group": "C2", "property": "refractive index and optical absorption", "method": {"name": "r²SCAN by independent particles, moved to HSE06's gap, without excitons, local fields, phonons or spin–orbit coupling", "program": "dft", "known_error": "We have no test on magnets, and in our tests on 54 other crystals with direct gaps over 1.2 eV, it missed the refractive index measured below the gap by 3% on average."}, "notes": ["The onsets share the error of HSE06's gap. We have no test on such magnets, and in our tests on 44 magnetic insulators of 3d metals HSE06 missed the measured gap by 0.7 eV on average.", "Coordinates of k are in the reciprocal axes of the conventional cell.", "The remaining notes are on the crystal's structure and ground state.", "r²SCAN can choose the wrong magnetic order, or give one to a crystal that really has none."], "caution": "Some of these results are doubtful; see the notes after them.", "values": {"refractive_index_at_long_wavelengths": 1.53, "electronic_permittivity": 2.33, "refractive_index_at_589_nm": 1.55, "refractive_index_at_589_nm_by_polarisation": {"at 35° from c": 1.46, "at 37° from a": 1.58, "along b": 1.61}, "birefringence_at_long_wavelengths": 0.13, "birefringence_at_589_nm": 0.15, "abbe_number": 28, "onset_of_direct_absorption_at_1_per_μm_eV": 3.09, "onset_above_band_gap_eV": 0.05, "onset_of_direct_absorption_at_10_per_μm_eV": 4.91, "direct_absorption_at_589_nm_per_μm": 0, "efficiency_of_an_ideal_solar_cell_0.5_μm_thick_by_direct_absorption_percent": 1.1}, "structure": {"cell": {"a": 6.135, "b": 9.838, "c": 5.471, "beta": 92.37}, "sites": [["K", "2a", 0, 0, 0], ["Tl", "2b", 0, 0.6658, 0.5], ["Ag", "2b", 0, 0.3241, 0.5], ["F", "4c", 0.1427, 0.4889, 0.6977], ["F", "4c", 0.1641, 0.8015, 0.7425], ["F", "4c", 0.1852, 0.1737, 0.6917]], "relaxed_in": "r²SCAN", "starting_structure": "a calculated one from the Alexandria database"}, "ground_state": {"method": "r²SCAN", "program": "dft", "energy_above_hull_meV_per_atom": 62, "magnetic_order": "ferromagnetic", "kind_of_order_is_decided_in_this_method": false}, "notes_on_the_results": {"notes": ["Every transition is moved up by 1.81 eV, which makes the least direct gap 3.07 eV, as in HSE06. The band gap in HSE06 is 3.04 eV, and without phonons nothing is absorbed between the two.", "The transition across r²SCAN's least direct gap, at the zone-boundary point k = (0, 1, 0.5), is weak: its Kane energy 2|p|²/m is 0.01 eV, as a mean over polarisations. No transition at that point up to 3.0 eV higher has a mean Kane energy of 1 eV.", "Some polarisation reaches 1 per μm at 3.07 eV, but from 3.26 to 4.12 eV none does, and only at 4.82 eV do they all. The first polarisation lies at 3° from a and the last at 25° from c, 60° apart. In between, the strongest absorption falls back to 0.00 per μm, at 3.42 eV.", "Up to 10 eV, the mean ε₂, smoothed by 0.1 eV, has 5 peaks, of which the lowest in energy and the most prominent are 0.53 at 4.9 eV, 2.4 at 5.7 eV, 1.7 at 8.1 eV and 1.3 at 9.3 eV.", "Sunlight (AM1.5G) offers 1.6 mA/cm² above the band gap of 3.04 eV, of which a film 500 nm thick on a mirror, with no reflection at its front, absorbs 0.4. With only the radiative loss of a perfect absorber with that gap, a film's efficiency would be 1.1%. That is as uncertain as the absorption near the edge.", "The shift exceeds the gap that it corrects, so the strength of the absorption near the edge is uncertain. Where that absorption is strong, the index is uncertain too, even at long wavelengths. In a magnet one shift for all transitions is crude, and those within an ion's own shell, which colour many such crystals, are missing. If p, d or f levels of Tl form a band edge, spin–orbit coupling mixes them, which can brighten a weak or forbidden transition, though not one that parity forbids, and can shrink the spread between polarisations.", "A weaker band lies below the main absorption, and the onset at 1 per μm may be either's.", "The remaining notes are on the crystal's structure and ground state.", "The magnetic order is undecided, since the lowest states are too close to rank with confidence.", "The gap depends on the order: in r²SCAN and on the same k-points, another state, with opposed spins and no net moment, has a gap that is 0.05 eV wider.", "Without a U, the gap in r²SCAN of a compound with moments on an open d shell can be several times too narrow."]}, "run_times": {"this_property": ["HSE06 single point with band energies (9 atoms, 60 k-points, bands at 4 k-points, spin-polarised): 39 s on 16 vCPUs (Intel Xeon).", "r²SCAN single point with independent-particle optics (9 atoms, 240 k-points, 120-point k-mesh for the optics, 76 bands, k·p interpolation between the k-points, spin-polarised): 45 s on 16 vCPUs (Intel Xeon).", "r²SCAN single point with independent-particle optics (9 atoms, 240 k-points, 1 k-point for the optics, 13 empty bands, spin-polarised): 45 s on 16 vCPUs (Intel Xeon).", "Together these used 34 vCPU-minutes."]}}